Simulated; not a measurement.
{"series": "A molecule breaks one of a surface atom's bonds (the proton's relay: none; the surface: α-cristobalite SiO₂(101) with 4.9 single silanols per nm²; the site: 1; the bond: to Cl; the atom's end groups: Cl; the atom's bonds to the solid: 3)", "what_changes": "the etchant", "about": "These values are gathered from the members' own records, and the series may have further members that aren't given here. A pair of members is compared in the methods that have both. The methods disagree on it if two put it in opposite orders, each by more than any stated margin, and it's otherwise too close to tell if one is within that margin. Signs are counted likewise. A percentage is null where the mean size is within the margin. Agreement between methods doesn't show that they're right.", "quantities": [{"quantity": "the barrier from the lowest earlier minimum on the surface to the saddle, in eV", "methods_and_checks": ["Plane-wave PAW DFT on slabs in VASP 6.6.1, with no zero-point terms. A learned potential proposed the structures, r²SCAN+rVV10 converged them, and any other method is a single point on those. Where 17 saddles from the same search were set against experiments, mostly for small molecules on silicon and metals, r²SCAN+rVV10's energy from the gas was off by 0.38 eV on average (70% of their mean size), and too low in 16. Against seven measured activation energies of eliminations from silanes, halodisilanes and germanes in the gas, r²SCAN+rVV10 with zero-point terms was off by 0.18 eV on average (8%), and missed our mark on the changes between like reactions (0.28 eV off, or about 100% of their mean size). On those molecules ωB97M-V (7%) and CCSD(T) (5%) met our marks. The highest step of one atom's removal didn't predict the measured activation energies of eight whole etches of Si and SiO₂, and missed our mark. Three of those, all by halogens or their atoms, had a stage for which no path to a stable product was found, and the other five were off by 0.8 eV on average (about 80%). These checks, and any counts of repeated searches, are from calculations in our DFT code, another code. The quickest 26 of 28 steps that were searched afresh in both codes had the same sort of outcome, though in one a search found only a part of the path. Their r²SCAN+rVV10 barriers and other energies differed by a mean 0.018 eV (under 2%), and by at most 0.05 eV but for two reaction energies (0.13 and 0.28 eV), whose searches probably found different products. The other 2 weren't compared. RPBE has no dispersion term, so can put a state that dispersion binds, as it does a large adsorbed molecule, far too high. The methods' agreement is therefore also counted without it. A value “on a cluster” is a hybrid's on the slab, corrected to the named method on a cluster that is cut from it, and so isn't independent of that hybrid's."], "members": [{"member": "HF", "note": "Its own record lists a doubt.", "r²SCAN+rVV10": 1.81, "CCSD(T) on a cluster": 2.08, "HSE06-D3(BJ)": 1.92, "rev-vdW-DF2": 1.74, "RPBE": 1.8, "ωB97M-V on a cluster": 1.93}, {"member": "H₂O", "note": "Its own record lists a doubt.", "r²SCAN+rVV10": 1.03, "CCSD(T) on a cluster": 1.23, "HSE06-D3(BJ)": 1.13, "rev-vdW-DF2": 1.02, "RPBE": 1.26, "ωB97M-V on a cluster": 1.11}], "agreement": {"margin": 0.03, "all methods but CCSD(T) on a cluster and RPBE and ωB97M-V on a cluster": {"on_each_member's_sign": {"agree": 2, "disagree": 0}, "on_each_pair's_order": {"agree": 1, "disagree": 0}}, "all methods": {"on_each_member's_sign": {"agree": 2, "disagree": 0}, "on_each_pair's_order": {"agree": 1, "disagree": 0}}, "HSE06-D3(BJ) against r²SCAN+rVV10": {"on_each_member's_sign": {"agree": 2, "disagree": 0}, "on_each_pair's_order": {"agree": 1, "disagree": 0}, "mean_difference": 0.105, "mean_absolute_difference_as_percent_of_the_mean_size": 7.4, "mean_absolute_difference_in_changes_between_members_as_percent_of_their_mean_size": 1.3}, "rev-vdW-DF2 against r²SCAN+rVV10": {"on_each_member's_sign": {"agree": 2, "disagree": 0}, "on_each_pair's_order": {"agree": 1, "disagree": 0}, "mean_difference": -0.04, "mean_absolute_difference_as_percent_of_the_mean_size": 2.8, "mean_absolute_difference_in_changes_between_members_as_percent_of_their_mean_size": 7.7}, "CCSD(T) on a cluster against r²SCAN+rVV10": {"on_each_member's_sign": {"agree": 2, "disagree": 0}, "on_each_pair's_order": {"agree": 1, "disagree": 0}, "mean_difference": 0.235, "mean_absolute_difference_as_percent_of_the_mean_size": 16.5, "mean_absolute_difference_in_changes_between_members_as_percent_of_their_mean_size": 9.0}, "RPBE against r²SCAN+rVV10": {"on_each_member's_sign": {"agree": 2, "disagree": 0}, "on_each_pair's_order": {"agree": 1, "disagree": 0}, "mean_difference": 0.11, "mean_absolute_difference_as_percent_of_the_mean_size": 8.5, "mean_absolute_difference_in_changes_between_members_as_percent_of_their_mean_size": 30.8}, "ωB97M-V on a cluster against r²SCAN+rVV10": {"on_each_member's_sign": {"agree": 2, "disagree": 0}, "on_each_pair's_order": {"agree": 1, "disagree": 0}, "mean_difference": 0.1, "mean_absolute_difference_as_percent_of_the_mean_size": 7.0, "mean_absolute_difference_in_changes_between_members_as_percent_of_their_mean_size": 5.1}}}, {"quantity": "the largest rise on the whole way from the reactants to the products, any desorption included, in eV", "methods_and_checks": ["Plane-wave PAW DFT on slabs in VASP 6.6.1, with no zero-point terms. A learned potential proposed the structures, r²SCAN+rVV10 converged them, and any other method is a single point on those. Where 17 saddles from the same search were set against experiments, mostly for small molecules on silicon and metals, r²SCAN+rVV10's energy from the gas was off by 0.38 eV on average (70% of their mean size), and too low in 16. Against seven measured activation energies of eliminations from silanes, halodisilanes and germanes in the gas, r²SCAN+rVV10 with zero-point terms was off by 0.18 eV on average (8%), and missed our mark on the changes between like reactions (0.28 eV off, or about 100% of their mean size). On those molecules ωB97M-V (7%) and CCSD(T) (5%) met our marks. The highest step of one atom's removal didn't predict the measured activation energies of eight whole etches of Si and SiO₂, and missed our mark. Three of those, all by halogens or their atoms, had a stage for which no path to a stable product was found, and the other five were off by 0.8 eV on average (about 80%). These checks, and any counts of repeated searches, are from calculations in our DFT code, another code. The quickest 26 of 28 steps that were searched afresh in both codes had the same sort of outcome, though in one a search found only a part of the path. Their r²SCAN+rVV10 barriers and other energies differed by a mean 0.018 eV (under 2%), and by at most 0.05 eV but for two reaction energies (0.13 and 0.28 eV), whose searches probably found different products. The other 2 weren't compared. RPBE has no dispersion term, so can put a state that dispersion binds, as it does a large adsorbed molecule, far too high. The methods' agreement is therefore also counted without it. A value “on a cluster” is a hybrid's on the slab, corrected to the named method on a cluster that is cut from it, and so isn't independent of that hybrid's."], "members": [{"member": "HF", "note": "Its own record lists a doubt.", "r²SCAN+rVV10": 1.81, "CCSD(T) on a cluster": 2.08, "HSE06-D3(BJ)": 1.92, "rev-vdW-DF2": 1.74, "RPBE": 1.8, "ωB97M-V on a cluster": 1.93}, {"member": "H₂O", "note": "Its own record lists a doubt.", "r²SCAN+rVV10": 1.03, "CCSD(T) on a cluster": 1.23, "HSE06-D3(BJ)": 1.13, "rev-vdW-DF2": 1.02, "RPBE": 1.26, "ωB97M-V on a cluster": 1.11}], "agreement": {"margin": 0.03, "all methods but CCSD(T) on a cluster and RPBE and ωB97M-V on a cluster": {"on_each_member's_sign": {"agree": 2, "disagree": 0}, "on_each_pair's_order": {"agree": 1, "disagree": 0}}, "all methods": {"on_each_member's_sign": {"agree": 2, "disagree": 0}, "on_each_pair's_order": {"agree": 1, "disagree": 0}}, "HSE06-D3(BJ) against r²SCAN+rVV10": {"on_each_member's_sign": {"agree": 2, "disagree": 0}, "on_each_pair's_order": {"agree": 1, "disagree": 0}, "mean_difference": 0.105, "mean_absolute_difference_as_percent_of_the_mean_size": 7.4, "mean_absolute_difference_in_changes_between_members_as_percent_of_their_mean_size": 1.3}, "rev-vdW-DF2 against r²SCAN+rVV10": {"on_each_member's_sign": {"agree": 2, "disagree": 0}, "on_each_pair's_order": {"agree": 1, "disagree": 0}, "mean_difference": -0.04, "mean_absolute_difference_as_percent_of_the_mean_size": 2.8, "mean_absolute_difference_in_changes_between_members_as_percent_of_their_mean_size": 7.7}, "CCSD(T) on a cluster against r²SCAN+rVV10": {"on_each_member's_sign": {"agree": 2, "disagree": 0}, "on_each_pair's_order": {"agree": 1, "disagree": 0}, "mean_difference": 0.235, "mean_absolute_difference_as_percent_of_the_mean_size": 16.5, "mean_absolute_difference_in_changes_between_members_as_percent_of_their_mean_size": 9.0}, "RPBE against r²SCAN+rVV10": {"on_each_member's_sign": {"agree": 2, "disagree": 0}, "on_each_pair's_order": {"agree": 1, "disagree": 0}, "mean_difference": 0.11, "mean_absolute_difference_as_percent_of_the_mean_size": 8.5, "mean_absolute_difference_in_changes_between_members_as_percent_of_their_mean_size": 30.8}, "ωB97M-V on a cluster against r²SCAN+rVV10": {"on_each_member's_sign": {"agree": 2, "disagree": 0}, "on_each_pair's_order": {"agree": 1, "disagree": 0}, "mean_difference": 0.1, "mean_absolute_difference_as_percent_of_the_mean_size": 7.0, "mean_absolute_difference_in_changes_between_members_as_percent_of_their_mean_size": 5.1}}}, {"quantity": "the saddle's energy from the gas, in eV", "methods_and_checks": ["Plane-wave PAW DFT on slabs in VASP 6.6.1, with no zero-point terms. A learned potential proposed the structures, r²SCAN+rVV10 converged them, and any other method is a single point on those. Where 17 saddles from the same search were set against experiments, mostly for small molecules on silicon and metals, r²SCAN+rVV10's energy from the gas was off by 0.38 eV on average (70% of their mean size), and too low in 16. Against seven measured activation energies of eliminations from silanes, halodisilanes and germanes in the gas, r²SCAN+rVV10 with zero-point terms was off by 0.18 eV on average (8%), and missed our mark on the changes between like reactions (0.28 eV off, or about 100% of their mean size). On those molecules ωB97M-V (7%) and CCSD(T) (5%) met our marks. The highest step of one atom's removal didn't predict the measured activation energies of eight whole etches of Si and SiO₂, and missed our mark. Three of those, all by halogens or their atoms, had a stage for which no path to a stable product was found, and the other five were off by 0.8 eV on average (about 80%). These checks, and any counts of repeated searches, are from calculations in our DFT code, another code. The quickest 26 of 28 steps that were searched afresh in both codes had the same sort of outcome, though in one a search found only a part of the path. Their r²SCAN+rVV10 barriers and other energies differed by a mean 0.018 eV (under 2%), and by at most 0.05 eV but for two reaction energies (0.13 and 0.28 eV), whose searches probably found different products. The other 2 weren't compared. RPBE has no dispersion term, so can put a state that dispersion binds, as it does a large adsorbed molecule, far too high. The methods' agreement is therefore also counted without it. A value “on a cluster” is a hybrid's on the slab, corrected to the named method on a cluster that is cut from it, and so isn't independent of that hybrid's."], "members": [{"member": "HF", "note": "Its own record lists a doubt.", "r²SCAN+rVV10": 1.09, "CCSD(T) on a cluster": 1.4, "HSE06-D3(BJ)": 1.24, "rev-vdW-DF2": 1.09, "RPBE": 1.39, "ωB97M-V on a cluster": 1.25}, {"member": "H₂O", "note": "Its own record lists a doubt.", "r²SCAN+rVV10": 0.28, "CCSD(T) on a cluster": 0.51, "HSE06-D3(BJ)": 0.4, "rev-vdW-DF2": 0.32, "RPBE": 0.86, "ωB97M-V on a cluster": 0.38}], "agreement": {"margin": 0.03, "all methods but CCSD(T) on a cluster and RPBE and ωB97M-V on a cluster": {"on_each_member's_sign": {"agree": 2, "disagree": 0}, "on_each_pair's_order": {"agree": 1, "disagree": 0}}, "all methods": {"on_each_member's_sign": {"agree": 2, "disagree": 0}, "on_each_pair's_order": {"agree": 1, "disagree": 0}}, "HSE06-D3(BJ) against r²SCAN+rVV10": {"on_each_member's_sign": {"agree": 2, "disagree": 0}, "on_each_pair's_order": {"agree": 1, "disagree": 0}, "mean_difference": 0.135, "mean_absolute_difference_as_percent_of_the_mean_size": 19.7, "mean_absolute_difference_in_changes_between_members_as_percent_of_their_mean_size": 3.7}, "rev-vdW-DF2 against r²SCAN+rVV10": {"on_each_member's_sign": {"agree": 2, "disagree": 0}, "on_each_pair's_order": {"agree": 1, "disagree": 0}, "mean_difference": 0.02, "mean_absolute_difference_as_percent_of_the_mean_size": 2.9, "mean_absolute_difference_in_changes_between_members_as_percent_of_their_mean_size": 4.9}, "CCSD(T) on a cluster against r²SCAN+rVV10": {"on_each_member's_sign": {"agree": 2, "disagree": 0}, "on_each_pair's_order": {"agree": 1, "disagree": 0}, "mean_difference": 0.27, "mean_absolute_difference_as_percent_of_the_mean_size": 39.4, "mean_absolute_difference_in_changes_between_members_as_percent_of_their_mean_size": 9.9}, "RPBE against r²SCAN+rVV10": {"on_each_member's_sign": {"agree": 2, "disagree": 0}, "on_each_pair's_order": {"agree": 1, "disagree": 0}, "mean_difference": 0.44, "mean_absolute_difference_as_percent_of_the_mean_size": 64.2, "mean_absolute_difference_in_changes_between_members_as_percent_of_their_mean_size": 34.6}, "ωB97M-V on a cluster against r²SCAN+rVV10": {"on_each_member's_sign": {"agree": 2, "disagree": 0}, "on_each_pair's_order": {"agree": 1, "disagree": 0}, "mean_difference": 0.13, "mean_absolute_difference_as_percent_of_the_mean_size": 19.0, "mean_absolute_difference_in_changes_between_members_as_percent_of_their_mean_size": 7.4}}}, {"quantity": "the adsorption energy, in eV", "methods_and_checks": ["Plane-wave PAW DFT on slabs in VASP 6.6.1, with no zero-point terms. A learned potential proposed the structures, r²SCAN+rVV10 converged them, and any other method is a single point on those. Where 17 saddles from the same search were set against experiments, mostly for small molecules on silicon and metals, r²SCAN+rVV10's energy from the gas was off by 0.38 eV on average (70% of their mean size), and too low in 16. Against seven measured activation energies of eliminations from silanes, halodisilanes and germanes in the gas, r²SCAN+rVV10 with zero-point terms was off by 0.18 eV on average (8%), and missed our mark on the changes between like reactions (0.28 eV off, or about 100% of their mean size). On those molecules ωB97M-V (7%) and CCSD(T) (5%) met our marks. The highest step of one atom's removal didn't predict the measured activation energies of eight whole etches of Si and SiO₂, and missed our mark. Three of those, all by halogens or their atoms, had a stage for which no path to a stable product was found, and the other five were off by 0.8 eV on average (about 80%). These checks, and any counts of repeated searches, are from calculations in our DFT code, another code. The quickest 26 of 28 steps that were searched afresh in both codes had the same sort of outcome, though in one a search found only a part of the path. Their r²SCAN+rVV10 barriers and other energies differed by a mean 0.018 eV (under 2%), and by at most 0.05 eV but for two reaction energies (0.13 and 0.28 eV), whose searches probably found different products. The other 2 weren't compared. RPBE has no dispersion term, so can put a state that dispersion binds, as it does a large adsorbed molecule, far too high. The methods' agreement is therefore also counted without it. A value “on a cluster” is a hybrid's on the slab, corrected to the named method on a cluster that is cut from it, and so isn't independent of that hybrid's."], "members": [{"member": "HF", "note": "Its own record lists a doubt.", "r²SCAN+rVV10": -0.72, "CCSD(T) on a cluster": -0.67, "HSE06-D3(BJ)": -0.68, "rev-vdW-DF2": -0.65, "RPBE": -0.41, "ωB97M-V on a cluster": -0.68}, {"member": "H₂O", "note": "Its own record lists a doubt.", "r²SCAN+rVV10": -0.75, "CCSD(T) on a cluster": -0.73, "HSE06-D3(BJ)": -0.73, "rev-vdW-DF2": -0.7, "RPBE": -0.4, "ωB97M-V on a cluster": -0.73}], "agreement": {"margin": 0.03, "all methods but CCSD(T) on a cluster and RPBE and ωB97M-V on a cluster": {"on_each_member's_sign": {"agree": 2, "disagree": 0}, "on_each_pair's_order": {"agree": 0, "disagree": 0, "too_close_to_tell": 1}}, "all methods": {"on_each_member's_sign": {"agree": 2, "disagree": 0}, "on_each_pair's_order": {"agree": 0, "disagree": 0, "too_close_to_tell": 1}}, "HSE06-D3(BJ) against r²SCAN+rVV10": {"on_each_member's_sign": {"agree": 2, "disagree": 0}, "on_each_pair's_order": {"agree": 0, "disagree": 0, "too_close_to_tell": 1}, "mean_difference": 0.03, "mean_absolute_difference_as_percent_of_the_mean_size": 4.1, "mean_absolute_difference_in_changes_between_members_as_percent_of_their_mean_size": 66.7}, "rev-vdW-DF2 against r²SCAN+rVV10": {"on_each_member's_sign": {"agree": 2, "disagree": 0}, "on_each_pair's_order": {"agree": 0, "disagree": 0, "too_close_to_tell": 1}, "mean_difference": 0.06, "mean_absolute_difference_as_percent_of_the_mean_size": 8.2, "mean_absolute_difference_in_changes_between_members_as_percent_of_their_mean_size": 66.7}, "CCSD(T) on a cluster against r²SCAN+rVV10": {"on_each_member's_sign": {"agree": 2, "disagree": 0}, "on_each_pair's_order": {"agree": 0, "disagree": 0, "too_close_to_tell": 1}, "mean_difference": 0.035, "mean_absolute_difference_as_percent_of_the_mean_size": 4.8, "mean_absolute_difference_in_changes_between_members_as_percent_of_their_mean_size": 100.0}, "RPBE against r²SCAN+rVV10": {"on_each_member's_sign": {"agree": 2, "disagree": 0}, "on_each_pair's_order": {"agree": 0, "disagree": 0, "too_close_to_tell": 1}, "mean_difference": 0.33, "mean_absolute_difference_as_percent_of_the_mean_size": 44.9, "mean_absolute_difference_in_changes_between_members_as_percent_of_their_mean_size": 133.3}, "ωB97M-V on a cluster against r²SCAN+rVV10": {"on_each_member's_sign": {"agree": 2, "disagree": 0}, "on_each_pair's_order": {"agree": 0, "disagree": 0, "too_close_to_tell": 1}, "mean_difference": 0.03, "mean_absolute_difference_as_percent_of_the_mean_size": 4.1, "mean_absolute_difference_in_changes_between_members_as_percent_of_their_mean_size": 66.7}}}, {"quantity": "the reaction energy, in eV", "methods_and_checks": ["Plane-wave PAW DFT on slabs in VASP 6.6.1, with no zero-point terms. A learned potential proposed the structures, r²SCAN+rVV10 converged them, and any other method is a single point on those. Where 17 saddles from the same search were set against experiments, mostly for small molecules on silicon and metals, r²SCAN+rVV10's energy from the gas was off by 0.38 eV on average (70% of their mean size), and too low in 16. Against seven measured activation energies of eliminations from silanes, halodisilanes and germanes in the gas, r²SCAN+rVV10 with zero-point terms was off by 0.18 eV on average (8%), and missed our mark on the changes between like reactions (0.28 eV off, or about 100% of their mean size). On those molecules ωB97M-V (7%) and CCSD(T) (5%) met our marks. The highest step of one atom's removal didn't predict the measured activation energies of eight whole etches of Si and SiO₂, and missed our mark. Three of those, all by halogens or their atoms, had a stage for which no path to a stable product was found, and the other five were off by 0.8 eV on average (about 80%). These checks, and any counts of repeated searches, are from calculations in our DFT code, another code. The quickest 26 of 28 steps that were searched afresh in both codes had the same sort of outcome, though in one a search found only a part of the path. Their r²SCAN+rVV10 barriers and other energies differed by a mean 0.018 eV (under 2%), and by at most 0.05 eV but for two reaction energies (0.13 and 0.28 eV), whose searches probably found different products. The other 2 weren't compared. RPBE has no dispersion term, so can put a state that dispersion binds, as it does a large adsorbed molecule, far too high. The methods' agreement is therefore also counted without it. A value “on a cluster” is a hybrid's on the slab, corrected to the named method on a cluster that is cut from it, and so isn't independent of that hybrid's."], "members": [{"member": "HF", "note": "Its own record lists a doubt.", "r²SCAN+rVV10": -0.53, "CCSD(T) on a cluster": -0.54, "HSE06-D3(BJ)": -0.43, "rev-vdW-DF2": -0.46, "RPBE": -0.58, "ωB97M-V on a cluster": -0.49}, {"member": "H₂O", "note": "Its own record lists a doubt.", "r²SCAN+rVV10": -0.21, "CCSD(T) on a cluster": -0.2, "HSE06-D3(BJ)": -0.12, "rev-vdW-DF2": -0.18, "RPBE": -0.14, "ωB97M-V on a cluster": -0.17}], "agreement": {"margin": 0.03, "all methods but CCSD(T) on a cluster and RPBE and ωB97M-V on a cluster": {"on_each_member's_sign": {"agree": 2, "disagree": 0}, "on_each_pair's_order": {"agree": 1, "disagree": 0}}, "all methods": {"on_each_member's_sign": {"agree": 2, "disagree": 0}, "on_each_pair's_order": {"agree": 1, "disagree": 0}}, "HSE06-D3(BJ) against r²SCAN+rVV10": {"on_each_member's_sign": {"agree": 2, "disagree": 0}, "on_each_pair's_order": {"agree": 1, "disagree": 0}, "mean_difference": 0.095, "mean_absolute_difference_as_percent_of_the_mean_size": 25.7, "mean_absolute_difference_in_changes_between_members_as_percent_of_their_mean_size": 3.1}, "rev-vdW-DF2 against r²SCAN+rVV10": {"on_each_member's_sign": {"agree": 2, "disagree": 0}, "on_each_pair's_order": {"agree": 1, "disagree": 0}, "mean_difference": 0.05, "mean_absolute_difference_as_percent_of_the_mean_size": 13.5, "mean_absolute_difference_in_changes_between_members_as_percent_of_their_mean_size": 12.5}, "CCSD(T) on a cluster against r²SCAN+rVV10": {"on_each_member's_sign": {"agree": 2, "disagree": 0}, "on_each_pair's_order": {"agree": 1, "disagree": 0}, "mean_difference": 0.0, "mean_absolute_difference_as_percent_of_the_mean_size": 2.7, "mean_absolute_difference_in_changes_between_members_as_percent_of_their_mean_size": 6.2}, "RPBE against r²SCAN+rVV10": {"on_each_member's_sign": {"agree": 2, "disagree": 0}, "on_each_pair's_order": {"agree": 1, "disagree": 0}, "mean_difference": 0.01, "mean_absolute_difference_as_percent_of_the_mean_size": 16.2, "mean_absolute_difference_in_changes_between_members_as_percent_of_their_mean_size": 37.5}, "ωB97M-V on a cluster against r²SCAN+rVV10": {"on_each_member's_sign": {"agree": 2, "disagree": 0}, "on_each_pair's_order": {"agree": 1, "disagree": 0}, "mean_difference": 0.04, "mean_absolute_difference_as_percent_of_the_mean_size": 10.8, "mean_absolute_difference_in_changes_between_members_as_percent_of_their_mean_size": 0.0}}}]}